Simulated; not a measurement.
{"formula": "Li2GeF6", "space_group": "P4_2/mnm", "property": "point defect", "of": {"defect": "Mg on Li's site"}, "method": {"name": "HSE06 supercell at one k-point, with the atoms held where r²SCAN left them after a search in PBEsol, and corrected for its size", "program": "VASP 6.6.1, with our DFT code for the band gap and the permittivities, and pydefect 0.10.1 for the correction"}, "notes": ["Charges from +1 to −1 were calculated, in a supercell of 90 atoms whose images lie 9.9 Å apart. There, at one mean-value k-point, away from Γ, VASP relaxed eleven defect structures with PBEsol, and then, with r²SCAN, the best at each charge that the defect held. A relaxation stops, often at its first step in the second functional, once it is predicted to gain under 4 meV more in the first or 8 meV in the second, and that gain is counted. One that runs out of steps may have up to 50 meV left. The size correction (after Kumagai and Oba) uses a static permittivity of 5.6 to 6.3 by axis.", "This Mg has its usual valence at a charge of +1, so at −1 the last electrons may be trapped on the host's atoms beside it, or lie in its own 3s shell. Only the nearest neighbours are listed, so longer bonds may be left out.", "The remaining notes are on the crystal's structure and ground state.", "The gap of a halide in r²SCAN is typically 25 to 35% too narrow, by our tests."], "caution": "Some of these results are doubtful; see the notes after them.", "structure": {"cell": {"a": 4.558, "c": 8.756}, "sites": [["Li", "4e", 0, 0, 0.3384], ["Ge", "2a", 0, 0, 0], ["F", "4f", 0.2805, 0.2805, 0], ["F", "8j", 0.3096, 0.3096, 0.3493]], "relaxed_in": "r²SCAN", "starting_structure": "a calculated one from the Materials Project"}, "values": {"host_band_gap_eV": 8.81, "stable_charges": null, "transition_levels": [{"charges": "+1/-1", "above_valence_band_eV": null, "below_conduction_band_eV": null}]}, "ground_state": {"method": "r²SCAN", "program": "our DFT code", "energy_above_hull_meV_per_atom": 0, "magnetic_order": "none"}, "notes_on_the_results": {"notes": ["VASP then ran HSE06 on three of the defect's structures and on the perfect cell, with the atoms held. Those are the states that were stable in r²SCAN or might become so, and the hybrid hasn't tested any other charge. The valence-band top is the perfect cell's highest level, moved by r²SCAN's step from its k-point to the true top, and the gap of 8.8 eV is HSE06's by our DFT code.", "The study in r²SCAN has these doubts. At a charge of −1, but for the move of the conduction-band bottom to HSE06's, electrons are bound hardly more deeply than in the perfect crystal, if at all, and may lie on the host. So that charge isn't counted. Whether a charge more negative than +1 is stable isn't known, since that turns on an energy that this method can't give. The hybrid ran only on its structures, so a level beside a charge of −1 isn't settled here either.", "As the Fermi level rises through the gap, the defect's charge seems to go from +1 to −1. (+1/−1) isn't settled, and came out 6.82 eV above the valence-band top and 1.99 eV below the conduction-band bottom. It takes more than one electron at once (negative U), and there the charge 0 lies 0.29 eV higher.", "Counting from the valence-band top, the study from r²SCAN's energies, in the same gap, has (+1/−1) at 6.85 eV. Not all of that study's levels are settled.", "At a charge of +1, it has 6 F at 1.98 to 2.02 Å, where Li had 6 F at 2.00 to 2.05 Å. At a charge of −1, it has 6 F at 1.86 to 2.07 Å, where Li had 6 F at 2.00 to 2.05 Å.", "HSE06 often makes so wide a gap too narrow, by a few tenths of an eV or, in the widest, by over 2 eV, so levels may lie further from one edge or both than is given, and one just inside the true gap may be missed."], "on_the_method": {"known_error": "Twenty donors' levels were 0.13 eV from measured ones on average, but the eight deeper than 0.1 eV were 0.3 off and the worst 1.2."}}, "run_times": {"this_property": ["Our DFT code, r²SCAN single point (18 atoms, 75 k-points): 6 s on 4 vCPUs (AMD EPYC).", "Our DFT code, HSE06 single point with band energies (18 atoms, 32 k-points, bands at 1 k-point): 19 s on 16 vCPUs (Intel Xeon).", "Our DFT code, r²SCAN single point with band energies (18 atoms, 128 k-points, bands at 4 k-points): 16 s on 4 vCPUs (Intel Xeon).", "Our DFT code, r²SCAN DFPT Γ-point phonons, permittivity and Born charges with their ground state (18 atoms, 75 k-points, further k-points of its own for the field's response): 36 s on 16 vCPUs (AMD EPYC).", "pydefect, finite-size charge corrections, 12 runs: 2 s each on 4 vCPUs, summing to 24 s.", "Its runs, timed or not, include those on the perfect crystal, and the semilocal search for the defect's structures."]}}